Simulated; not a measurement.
{"formula": "LaYZn2Ge2", "space_group": "P6_3/mmc", "property": "relaxed structure and formation energy", "method": {"name": "r²SCAN", "program": "dft", "known_error": "On alloys and other crystals with few anions or none in our tests, it missed measured formation enthalpies by 0.05 eV per atom and volumes by 1.5% on average. Its competing phases and elements may have used any of our builds. Put on one zero, their energies agreed within 0.13 meV per atom in nine of ten, but about one magnetic run in fifty ended in another state."}, "notes": ["A learned potential took the relaxation's first steps, and DFT finished it. No distortion of lower symmetry was looked for, except any that an order of spins or orbitals brings, so the crystal may be unstable against one.", "The hull is built from a list of measured and predicted phases of these elements, in the same method. Most of those were relaxed by a learned potential and then loosely by DFT, which in a few left the potential's cell as it was.", "In our tests the cohesive energies of 22 transition metals missed by 0.4 eV per atom on average, and a compound carries its elements' errors in proportion.", "The states at the Fermi level are averaged over about 0.1 eV."], "values": {"formation_energy_eV_per_atom": -0.772, "energy_above_hull_meV_per_atom": 33, "cohesive_energy_eV_per_atom": 3.9, "band_gap_eV": 0.0, "states_at_fermi_level_per_eV_per_atom": 0.42, "unenhanced_sommerfeld_coefficient_mJ_per_K2_per_mol_of_atoms": 0.99, "density_g_per_cm3": 6.44, "volume_Å3_per_atom": 21.66, "magnetic_order": "none", "dimensions_of_bonding": 3, "is_polar": false, "nearest_neighbours_Å": {"Zn–Ge": 2.47, "Y–Ge": 3.07, "La–Zn": 3.14}, "neighbours": {"La": "6 Zn at 3.14 Å and 6 Ge at 3.37 Å", "Y": "6 Ge at 3.07 Å and 6 Zn at 3.30 Å", "Zn": "3 Ge at 2.47 Å, 3 La at 3.14 Å and 3 Y at 3.30 Å", "Ge": "3 Zn at 2.47 Å, 3 Y at 3.07 Å and 3 La at 3.37 Å"}, "shortest_distances_of_other_pairs_Å": {"Zn–Zn": 3.95}, "lowest_mixture_of_other_formulas": [{"formula": "LaZnGe", "space_group": "P6_3/mmc", "share_of_atoms": 0.5, "formation_energy_eV_per_atom": -0.802, "structure_is_by_analogy": true}, {"formula": "YZnGe", "space_group": "P6_3/mmc", "share_of_atoms": 0.5, "formation_energy_eV_per_atom": -0.776, "structure_is_from": "the Materials Project"}], "energy_above_that_mixture_meV_per_atom": 17}, "structure": {"cell": {"a": 4.233, "c": 16.752}, "sites": [["La", "2b", 0, 0, 0.25], ["Y", "2a", 0, 0, 0], ["Zn", "4f", "1/3", "2/3", 0.132], ["Ge", "4f", "1/3", "2/3", 0.6112]], "relaxed_in": "r²SCAN", "before_relaxation": {"source": "a calculated one from the Open Quantum Materials Database", "space_group": "P6_3/mmc", "cell": {"a": 4.291, "c": 16.436}, "sites": [["La", "2b", 0, 0, 0.25], ["Y", "2a", 0, 0, 0], ["Zn", "4f", "1/3", "2/3", 0.1364], ["Ge", "4f", "1/3", "2/3", 0.6107]]}}, "notes_on_the_results": {"notes": ["The formation energy is relative to double hcp La, hcp Y (ferromagnetic in r²SCAN, unlike the real metal; the moments lower that metal by about 40 meV per Y atom), hcp Zn and diamond Ge.", "The crystal lies 33 meV per atom above another structure of this formula, one from OQMD in space group P6_3/mmc too but with its atoms arranged differently. That structure has a formation energy of −0.805 eV per atom and 21.6 Å³ per atom, and is listed with 12 atoms in its primitive cell. On its own mesh of k-points, that structure's gap is zero in r²SCAN.", "No lower state came from starting with parallel or opposed spins."]}, "run_times": {"relaxation_and_ground_state": ["The learned potential PET-MAD, first guess at the structure, which DFT may not use (12 atoms): 12 s on 4 vCPUs (Intel Xeon).", "r²SCAN single point, 8 runs (12 atoms): from 11 s (300 k-points, light settings) to 35 s (54 k-points, spin-polarised) on 4 vCPUs, summing to 3.2 min.", "r²SCAN single point, 4 runs (spin-polarised, light settings): from 6 s (12 atoms, 243 k-points) to 25 s (24 atoms, 150 k-points) on 16 vCPUs (AMD EPYC), summing to 63 s.", "r²SCAN relaxation (12 atoms, 243 k-points, 5 steps): 12 s on 16 vCPUs (AMD EPYC).", "r²SCAN single point with band energies (12 atoms, 243 k-points, bands at 96 k-points): 8 s on 16 vCPUs (AMD EPYC).", "Together these used 36 vCPU-minutes."]}}